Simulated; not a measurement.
{"formula": "ScMg2Pd2Zn", "space_group": "Pmc2_1", "property": "relaxed structure and formation energy", "method": {"name": "r²SCAN", "program": "dft", "known_error": "On alloys and other crystals with few anions or none in our tests, it missed measured formation enthalpies by 0.05 eV per atom and volumes by 1.5% on average. Its competing phases and elements may have used any of our builds. Put on one zero, their energies agreed within 0.13 meV per atom in nine of ten, but about one magnetic run in fifty ended in another state."}, "notes": ["A learned potential took the relaxation's first steps, and DFT finished it. No distortion of lower symmetry was looked for, except any that an order of spins or orbitals brings, so the crystal may be unstable against one.", "The hull is built from a list of measured and predicted phases of these elements, in the same method. Most of those were relaxed by a learned potential and then loosely by DFT, which in a few left the potential's cell as it was.", "In our tests the cohesive energies of 22 transition metals missed by 0.4 eV per atom on average, and a compound carries its elements' errors in proportion.", "The states at the Fermi level are averaged over about 0.1 eV.", "A label such as Mg1 counts that element's sites, in the structure's order.", "Our list of phases has no other structure of this formula, so none was compared."], "values": {"formation_energy_eV_per_atom": -0.592, "energy_above_hull_meV_per_atom": 42, "cohesive_energy_eV_per_atom": 3.45, "band_gap_eV": 0.0, "states_at_fermi_level_per_eV_per_atom": 0.51, "unenhanced_sommerfeld_coefficient_mJ_per_K2_per_mol_of_atoms": 1.21, "density_g_per_cm3": 5.78, "volume_Å3_per_atom": 17.79, "magnetic_order": "none", "dimensions_of_bonding": 3, "is_polar": true, "nearest_neighbours_Å": {"Pd–Zn": 2.57, "Mg–Pd": 2.65, "Sc–Pd": 2.78}, "neighbours": {"Sc": "5 Pd (2 at 2.78, 1 at 2.79 and 2 at 2.84 Å), 4 Zn (2 at 3.02 and 2 at 3.21 Å), 4 Mg (1 at 3.30, 1 at 3.31 and 2 at 3.45 Å) and 2 Sc at 3.61 Å", "Mg1": "4 Pd (1 at 2.65, 1 at 2.67 and 2 at 2.68 Å), 2 Zn at 2.84 Å, 4 Mg (2 at 3.06 and 2 at 3.15 Å) and 2 Sc at 3.30 and 3.31 Å [distorted cuboctahedron]", "Mg2": "5 Pd (2 at 2.75, 2 at 2.91 and 1 at 2.98 Å), 4 Mg (2 at 3.06 and 2 at 3.15 Å), 2 Zn at 3.24 and 3.29 Å and 2 Sc at 3.45 Å", "Pd1": "2 Zn at 2.59 Å, 6 Mg at 2.65 to 2.91 Å and 1 Sc at 2.79 Å", "Pd2": "2 Zn at 2.57 and 2.67 Å, 3 Mg (2 at 2.68 and 1 at 2.98 Å) and 4 Sc (2 at 2.78 and 2 at 2.84 Å)", "Zn": "4 Pd (1 at 2.57, 2 at 2.59 and 1 at 2.67 Å), 4 Mg (2 at 2.84, 1 at 3.24 and 1 at 3.29 Å) and 4 Sc (2 at 3.02 and 2 at 3.21 Å) [distorted cuboctahedron]"}, "shortest_distances_of_other_pairs_Å": {"Pd–Pd": 3.77, "Zn–Zn": 3.88}, "lowest_mixture_of_other_formulas": [{"formula": "Mg2Pd", "space_group": "Fd-3m", "share_of_atoms": 0.5, "formation_energy_eV_per_atom": -0.528, "structure_is_from": "the Materials Project"}, {"formula": "ScPdZn", "space_group": "Cmcm", "share_of_atoms": 0.5, "formation_energy_eV_per_atom": -0.739, "structure_is_from": "the Materials Project"}], "energy_above_that_mixture_meV_per_atom": 42}, "structure": {"cell": {"a": 3.877, "b": 8.238, "c": 6.685}, "sites": [["Sc", "2a", 0, 0.0828, 0], ["Mg", "2a", 0, 0.311, 0.408], ["Mg", "2b", 0.5, 0.4232, 0.0828], ["Pd", "2a", 0, 0.3783, 0.7957], ["Pd", "2b", 0.5, 0.1061, 0.2959], ["Zn", "2b", 0.5, 0.1915, 0.6815]], "relaxed_in": "r²SCAN", "before_relaxation": {"source": "a calculated one from the Alexandria database", "space_group": "Pmc2_1", "cell": {"a": 3.761, "b": 8.44, "c": 6.87}, "sites": [["Sc", "2a", 0, 0.0825, 0], ["Mg", "2a", 0, 0.3144, 0.4153], ["Mg", "2b", 0.5, 0.4192, 0.0883], ["Pd", "2a", 0, 0.3809, 0.7983], ["Pd", "2b", 0.5, 0.108, 0.2963], ["Zn", "2b", 0.5, 0.185, 0.6823]]}}, "notes_on_the_results": {"notes": ["The formation energy is relative to hcp Sc (ferromagnetic in r²SCAN, unlike the real metal; the moments lower that metal by about 40 meV per Sc atom), hcp Mg, fcc Pd (ferromagnetic in r²SCAN, unlike the real metal; the moments lower that metal by about 10 meV per Pd atom) and hcp Zn.", "No lower state came from starting with parallel or opposed spins."]}, "run_times": {"relaxation_and_ground_state": ["The learned potential PET-MAD, first guess at the structure, which DFT may not use (12 atoms): 15 s on 4 vCPUs (Intel Xeon).", "r²SCAN single point, 8 runs (12 atoms): from 16 s (192 k-points, light settings) to 66 s (168 k-points, spin-polarised, light settings) on 4 vCPUs (Intel Xeon), summing to 5.0 min.", "r²SCAN single point, 6 runs: from 23 s (12 atoms, 420 k-points) to 74 s (24 atoms, 96 k-points, spin-polarised, light settings) on 16 vCPUs, summing to 4.7 min.", "r²SCAN relaxation, 2 runs (12 atoms): 31 s (168 k-points, 5 steps) and 37 s (420 k-points, 7 steps) on 16 vCPUs.", "r²SCAN single point with band energies (12 atoms, 200 k-points, bands at 204 k-points): 46 s on 16 vCPUs (Intel Xeon).", "Together these used 2.1 vCPU-hours."]}}